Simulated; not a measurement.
{"formula": "Pd5TlSb", "space_group": "P4/mmm", "property": "optical response and colour of a metal", "method": {"name": "r²SCAN", "program": "dft", "known_error": "In our tests on 21 metals, its reflectance near 633 nm missed the measured one by 4 percentage points in the median, but by 19 to 28 in copper, TiN and AuAl₂, and in an earlier test by 38 in VN."}, "notes": ["The spectrum is that of independent particles, without local fields or spin–orbit coupling. The free electrons' damping isn't calculated, but taken as 0.1 eV. The transitions between bands are smeared by 0.1 eV, and their lifetimes, which would smooth peaks and dips, are left out.", "A reflectance is a flat surface's at normal incidence, and the colour is that of its mirror reflection in daylight. They and ε are means over polarisations. The film is free-standing and has that mean ε, and the sunlight is AM1.5G. The sphere is far smaller than the wavelength, and a value for a range is a mean over photon energy.", "The lowest plasmon is taken as the first energy at which ε₁ rises through zero with an ε₂ under 2, or under 5 if that zero is sharp."], "structure": {"cell": {"a": 4.097, "c": 7.354}, "sites": [["Pd", "1a", 0, 0, 0], ["Pd", "4i", 0, 0.5, 0.274], ["Tl", "1c", 0.5, 0.5, 0], ["Sb", "1b", 0, 0, 0.5]], "relaxed_in": "r²SCAN", "starting_structure": "a calculated one from the Open Quantum Materials Database"}, "values": {"unscreened_plasma_energy_of_free_electrons_eV": 3.23, "least_unscreened_plasma_energy_over_polarisations_eV": 3.04, "polarisation_of_plasmon_and_onset": "along c", "lowest_plasmon_eV": null, "interband_onset_eV": null, "reflectance_percent": {"450 nm": 57, "550 nm": 65, "633 nm": 70, "650 nm": 70}, "permittivity_at_633_nm": {"ε1": -14, "ε2": 23}, "interband_ε2": {"0.5 eV": 24, "0.75 eV": 47, "1 eV": 84, "1.25 eV": 49, "1.5 eV": 40, "2 eV": 21, "3 eV": 9.5, "5 eV": 5.1}, "plasmonic_quality_−ε1/ε2_at_633_nm": 0.63, "colour_CIELAB": {"L*": 85, "a*": 0, "b*": 7, "C*": 7}, "sunlight_absorbed_by_an_opaque_piece_percent": 34, "daylight_through_a_10_nm_film_percent": 23, "width_of_hyperbolic_range_eV": 0.0, "absorption_of_a_small_sphere_in_water_um2_per_um3": {"400 to 700 nm": 19, "700 to 1350 nm": 3.1}, "mean_interband_ε2_from_800_to_2500_nm": 51}, "ground_state": {"method": "r²SCAN", "program": "dft", "energy_above_hull_meV_per_atom": 0, "magnetic_order": "none"}, "notes_on_the_results": {"notes": ["The free electrons' plasma energy is 3.23 eV (3.0 across c and 3.6 along c). The plasmon is given for light polarised along c, where the crystal conducts best. That polarisation's ε₁ first rises through zero at 0.45 eV, but with an ε₂ of 34 that is too damped to count as a plasmon. That polarisation has no plasmon up to 24 eV.", "Up to 8 eV, the mean ε₂ of the transitions between bands has a local peak of 85 at 1.0 eV. For light polarised along c, the ε₂ of the transitions between bands is already over 1 at 0.3 eV, the lowest energy that is looked at, so no onset is given.", "The absorption of a small sphere of it in water has no strong, clear peak between 0.5 and 5 eV, but rises to 79 μm² per μm³ by 5 eV. The sphere's plasmon needs ε₁ near −3.5 and a small ε₂.", "From 5.32 eV to 6.27 eV, ε₁ is negative for one polarisation and positive for another, and that is the widest of several such stretches. But to count as hyperbolic it has to be larger in size than ε₂ in both, and no such range is 0.05 eV wide. Within that stretch it comes nearest at 5.56 eV, where ε is 0.56 + 4.7i across c and −0.54 + 5.5i along c."]}, "run_times": {"this_property": ["r²SCAN single point with independent-particle optics (7 atoms, 486 k-points, 122 bands, k·p interpolation between the k-points): 1.8 min on 4 vCPUs (Intel Xeon)."]}}